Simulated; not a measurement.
{"material": "amorphous SiO₂/largely crystalline HfO₂ with an oxide layer of 75% Dy and 25% Cs", "family": "dipole layers between amorphous silica and largely crystalline hafnia", "design": {"dopant": "Dy", "codopant": "Cs", "share": 25}, "added_cations_1e14_per_cm2": {"Cs": 1.81, "Dy": 5.44}, "method": "Learned potentials made this structure. NEP89 quenched the two films, and PET-MAD relaxed them, and then, with every mass set to 25 u, melted the middle of the stack at 5000 K, held it at 3200 K for 4.5 ps, cooled it to 1400 K in 9 ps and then to 100 K, and relaxed it. r²SCAN in our DFT code at 500 eV (PAW, Γ point, dipole correction) then relaxed it for up to 12 steps, towards 0.12 eV/Å. Atoms tagged 0 stayed where the potentials put them, and those tagged 2 moved as one body. The undoped stacks' and crystalline oxides' values were calculated beforehand in our DFT code, with the same PAW files. A threshold shift is the vacuum step of a blank, which is the same stack with a layer of HfO₂, less this stack's. The learned potential is poor for open 4f shells, so it melted Y in place of Dy, and only the DFT relaxation tells the two apart. There Dy is trivalent, with its 4f electrons held in the core, so their levels are left out of the gap.", "check_against_measurements": "This method missed its check: for six elements, differences between mean shifts were 0.32 V off, where 0.25 was allowed and predicting no change gives 0.44. That supports a large change's direction, and not its size. The other quantities are unchecked. No measured shift was compared for Cs. Measured with Dy alone, in other stacks: about −0.25 V from a 1 nm cap, of which an unknown share reached the interface (Van Elshocht et al., Journal of Vacuum Science and Technology B 27, 209, 2009).", "limits": "There is no silicon channel, gate metal or fixed charge, and the layer was put at the interface by hand. The potentials have no explicit long-range electrostatics. PET-MAD's energies favour large dipoles more than r²SCAN's do, so it probably exaggerates differences between layers. The slab's free faces can set its gap. The melt's height is fixed by an assumed volume for each oxide, which the added thickness mostly repeats.", "note": "This is one small glass. Its step scatters from glass to glass by 0.6 to 1.2 V, depending on the layer, so only the mean of many is a prediction. A state's shares are as our DFT code divides it among the atoms, and another division would give other shares.", "caution": "Some of these results are doubtful; see the notes after them.", "zero_of_the_shifts": "The blank only adds HfO₂ to HfO₂, which should shift nothing, yet its vacuum step lies 0.26 ± 0.05 V from that of the stack with no layer, for an unknown cause. So the zero of these shifts is unsure by about that much, and those from the blank were mostly more negative than the measured ones.", "threshold_shift_of_all_cells_V": {"mean": -0.76, "standard_error": 0.079, "cells": 125, "mean_from_the_stack_with_no_layer": -0.489}, "r2SCAN": {"vacuum_step_hafnia_less_silica_eV": 1.502, "slab_gap_eV": 2.405, "highest_filled_state_shares": {"O": 0.95, "Si": 0.0, "Hf": 0.05, "Dy": 0.0, "Cs": 0.0}, "lowest_empty_state_shares": {"O": 0.61, "Si": 0.37, "Hf": 0.0, "Dy": 0.01, "Cs": 0.01}, "threshold_shift_V": -3.11, "largest_force_left_eV_per_angstrom": 0.08, "dopants": {"Cs": {"effective_coordination_number": 9.93, "oxygen_bond_angstrom": 3.329, "share_of_its_oxygens_on_Si": 0.81, "share_of_its_oxygens_on_Hf": 0.24}, "Dy": {"effective_coordination_number": 4.96, "oxygen_bond_angstrom": 2.224, "share_of_its_oxygens_on_Si": 0.54, "share_of_its_oxygens_on_Hf": 0.58}}, "Si_O_Si_bridges": 41, "oxygens_on_one_Si": 13, "O_O_bonds": 0}, "structure_from_the_learned_potentials": {"cell_angstrom": [10.5, 10.5, 29.0], "elements": "O O O Si O Si O Si O O O Si Si O Si O Si O O Si O O O Si Si O O O Si Si O Si O Si O Si O Si O Si O O Si O Si O O O O Si O O O O O O O O O O Si O Si O Si O O O O O Si O Hf Hf O Hf O O O O O O Hf O Hf Hf O Hf O Hf O O O O O Hf Hf Hf O O Hf O Hf O O O O Hf Hf O O O Hf O O O Hf O O Hf O O O Hf O O O O O O Hf O Hf O O O Hf O O Hf O O Hf O Dy Dy Dy O O Dy Cs Dy O O Dy Cs O O O O O O", "tags": "111010011010001111101001000000111001010101100100101101010011110010001110222112122122121111221112111212121121212122121122212221212111212212121221111111111111111111", "positions_angstrom": [[2.558, 5.892, 9.748], [2.937, 1.941, 12.346], [4.563, 0.205, 9.601], [3.048, 6.274, 8.254], [5.944, 6.159, 9.766], [3.704, 4.766, 5.789], [3.866, 1.414, 7.299], [8.318, 1.138, 11.025], [0.909, 8.955, 13.575], [5.513, 8.206, 5.174], [6.336, 4.525, 11.7], [8.765, 9.824, 6.107], [5.03, 0.634, 8.116], [2.208, 0.648, 5.35], [1.325, 7.375, 13.47], [0.072, 6.335, 13.491], [5.67, 7.413, 8.796], [9.325, 0.11, 11.688], [8.774, 1.594, 9.508], [8.962, 6.721, 6.298], [4.312, 6.162, 11.811], [8.94, 5.704, 7.578], [10.147, 10.12, 5.262], [2.798, 5.955, 11.356], [7.987, 1.631, 8.093], [7.657, 6.452, 5.327], [0.04, 3.918, 8.735], [5.44, 9.821, 7.224], [5.764, 9.775, 5.617], [8.961, 4.293, 8.374], [5.236, 9.564, 12.108], [5.643, 9.924, 10.628], [0.991, 1.587, 8.423], [3.611, 1.467, 5.699], [2.461, 5.691, 5.186], [5.875, 6.097, 11.406], [8.666, 0.412, 7.296], [9.056, 5.911, 13.812], [1.766, 6.825, 7.432], [1.172, 0.059, 8.748], [6.324, 6.992, 7.371], [8.278, 4.442, 9.851], [2.268, 3.038, 11.427], [6.371, 1.542, 8.166], [6.106, 6.777, 5.766], [0.157, 0.007, 16.35], [8.414, 3.063, 7.444], [5.112, 5.533, 5.363], [1.252, 9.936, 10.14], [1.471, 6.856, 5.824], [6.188, 8.717, 9.609], [0.685, 2.504, 11.036], [4.819, 0.511, 5.022], [8.826, 5.04, 15.163], [8.879, 8.308, 6.703], [8.088, 2.56, 11.802], [3.632, 4.993, 7.409], [3.628, 3.132, 5.376], [1.909, 7.152, 11.945], [2.317, 4.535, 12.031], [9.739, 0.722, 15.187], [6.767, 7.196, 12.089], [1.202, 9.896, 5.769], [1.726, 8.403, 5.289], [7.891, 4.118, 11.435], [1.096, 9.805, 7.373], [4.09, 7.516, 8.452], [7.354, 10.024, 5.29], [6.887, 0.454, 10.78], [2.56, 3.183, 9.788], [0.994, 2.859, 9.432], [10.402, 6.494, 5.556], [4.08, 9.344, 23.544], [9.337, 9.34, 23.556], [5.227, 0.592, 23.978], [2.746, 9.432, 19.826], [1.709, 6.083, 18.284], [0.301, 2.34, 22.159], [6.84, 5.217, 17.414], [5.553, 5.843, 22.159], [5.223, 4.094, 23.973], [1.362, 9.149, 18.342], [4.077, 5.841, 23.543], [8.083, 2.34, 21.973], [3.681, 1.073, 17.193], [1.418, 0.592, 22.441], [2.019, 4.156, 20.245], [0.155, 7.331, 18.766], [5.48, 0.099, 17.411], [7.021, 5.872, 19.454], [0.304, 9.341, 22.161], [8.078, 5.843, 21.972], [4.02, 8.121, 19.087], [7.055, 4.028, 20.234], [6.988, 2.334, 17.711], [1.413, 7.59, 22.437], [7.725, 2.212, 19.554], [2.521, 2.26, 19.671], [4.843, 5.495, 19.224], [2.787, 0.596, 23.916], [7.164, 0.391, 16.378], [10.48, 7.586, 23.971], [2.948, 5.97, 19.8], [5.223, 7.592, 23.974], [8.9, 6.312, 18.841], [6.929, 0.513, 20.285], [8.041, 0.592, 23.934], [4.956, 8.466, 17.227], [4.078, 2.341, 23.546], [6.848, 8.049, 18.082], [2.826, 5.838, 21.954], [4.44, 6.628, 16.66], [1.414, 4.09, 22.439], [2.832, 9.352, 21.956], [10.185, 7.604, 16.836], [5.558, 9.344, 22.164], [10.456, 0.294, 18.449], [3.341, 9.596, 16.617], [2.784, 4.093, 23.912], [9.335, 2.337, 23.556], [0.298, 5.838, 22.156], [1.35, 0.586, 20.315], [8.038, 7.592, 23.929], [6.668, 4.092, 22.455], [10.48, 4.088, 23.973], [9.676, 9.031, 19.58], [2.831, 2.339, 21.955], [9.613, 1.943, 19.243], [2.784, 7.594, 23.906], [5.29, 4.039, 15.409], [7.712, 9.239, 19.644], [8.259, 7.26, 14.215], [9.332, 5.838, 23.555], [3.356, 1.77, 15.415], [8.037, 4.091, 23.929], [8.087, 9.349, 21.973], [4.839, 4.809, 17.232], [10.484, 0.589, 23.976], [1.652, 7.564, 20.373], [6.673, 0.593, 22.458], [6.396, 1.593, 14.9], [5.557, 2.342, 22.165], [6.668, 7.593, 22.456], [3.791, 3.094, 18.061], [7.433, 3.47, 15.896], [8.105, 7.081, 16.493], [0.91, 0.303, 12.383], [1.678, 1.528, 17.967], [0.169, 1.316, 14.036], [4.659, 2.452, 14.031], [1.143, 4.014, 15.992], [1.459, 8.713, 16.023], [6.777, 7.596, 20.439], [8.901, 1.863, 15.98], [6.958, 8.899, 13.532], [9.511, 7.583, 10.368], [2.21, 7.082, 14.747], [8.367, 10.388, 17.964], [6.381, 8.877, 15.632], [8.517, 10.174, 14.795], [8.74, 5.045, 12.443], [3.766, 0.641, 19.4]]}, "structure_after_r2SCAN": {"cell_angstrom": [10.5, 10.5, 29.0], "elements": "O O O Si O Si O Si O O O Si Si O Si O Si O O Si O O O Si Si O O O Si Si O Si O Si O Si O Si O Si O O Si O Si O O O O Si O O O O O O O O O O Si O Si O Si O O O O O Si O Hf Hf O Hf O O O O O O Hf O Hf Hf O Hf O Hf O O O O O Hf Hf Hf O O Hf O Hf O O O O Hf Hf O O O Hf O O O Hf O O Hf O O O Hf O O O O O O Hf O Hf O O O Hf O O Hf O O Hf O Dy Dy Dy O O Dy Cs Dy O O Dy Cs O O O O O O", "tags": "111010011010001111101001000000111001010101100100101101010011110010001110222112122122121111221112111212121121212122121122212221212111212212121221111111111111111111", "positions_angstrom": [[2.572, 5.816, 9.72], [2.86, 1.782, 12.26], [4.583, 0.19, 9.594], [3.048, 6.274, 8.254], [5.883, 6.075, 9.695], [3.704, 4.766, 5.789], [3.866, 1.414, 7.299], [8.321, 1.07, 11.019], [0.819, 8.829, 13.484], [5.513, 8.206, 5.174], [6.254, 4.445, 11.61], [8.765, 9.824, 6.107], [5.03, 0.634, 8.116], [2.208, 0.648, 5.35], [1.206, 7.244, 13.401], [-0.098, 6.275, 13.424], [5.66, 7.378, 8.794], [9.409, 0.079, 11.579], [8.736, 1.574, 9.508], [8.962, 6.721, 6.298], [4.292, 6.188, 11.767], [8.94, 5.704, 7.578], [10.147, 10.12, 5.262], [2.792, 5.874, 11.333], [7.987, 1.631, 8.093], [7.657, 6.452, 5.327], [0.04, 3.918, 8.735], [5.44, 9.821, 7.224], [5.764, 9.775, 5.617], [8.961, 4.293, 8.374], [5.127, 9.474, 12.053], [5.625, 9.859, 10.617], [0.882, 1.542, 8.438], [3.611, 1.467, 5.699], [2.461, 5.691, 5.186], [5.839, 6.028, 11.338], [8.666, 0.412, 7.296], [8.913, 5.788, 13.794], [1.766, 6.825, 7.432], [1.14, 0.026, 8.769], [6.324, 6.992, 7.371], [8.242, 4.4, 9.826], [2.251, 2.942, 11.384], [6.371, 1.542, 8.166], [6.106, 6.777, 5.766], [-0.089, -0.234, 16.217], [8.414, 3.063, 7.444], [5.112, 5.533, 5.363], [1.316, 9.891, 10.143], [1.471, 6.856, 5.824], [6.192, 8.679, 9.578], [0.636, 2.522, 11.031], [4.819, 0.511, 5.022], [8.671, 4.861, 15.097], [8.879, 8.308, 6.703], [8.016, 2.485, 11.772], [3.632, 4.993, 7.409], [3.628, 3.132, 5.376], [1.796, 6.995, 11.882], [2.427, 4.418, 12.0], [9.54, 0.565, 15.083], [6.769, 7.131, 11.948], [1.202, 9.896, 5.769], [1.726, 8.403, 5.289], [7.817, 4.036, 11.394], [1.096, 9.805, 7.373], [4.09, 7.516, 8.452], [7.354, 10.024, 5.29], [6.913, 0.32, 10.82], [2.536, 3.074, 9.743], [0.947, 2.824, 9.431], [10.402, 6.494, 5.556], [3.768, 9.087, 23.392], [9.025, 9.082, 23.404], [4.914, 0.334, 23.826], [2.477, 9.195, 19.697], [1.456, 5.854, 18.124], [-0.012, 2.082, 22.008], [6.602, 4.989, 17.314], [5.24, 5.586, 22.007], [4.911, 3.837, 23.821], [1.098, 8.907, 18.208], [3.764, 5.584, 23.392], [7.77, 2.082, 21.821], [3.433, 0.861, 17.075], [1.106, 0.334, 22.29], [1.71, 3.915, 20.084], [-0.107, 7.094, 18.642], [5.233, -0.087, 17.289], [6.755, 5.626, 19.365], [-0.009, 9.084, 22.009], [7.766, 5.586, 21.82], [3.772, 7.934, 18.934], [6.745, 3.77, 20.098], [6.751, 2.106, 17.586], [1.1, 7.333, 22.286], [7.466, 1.97, 19.461], [2.226, 2.026, 19.532], [4.572, 5.287, 19.09], [2.474, 0.339, 23.765], [6.935, 0.218, 16.308], [10.168, 7.328, 23.819], [2.657, 5.702, 19.666], [4.91, 7.334, 23.823], [8.628, 6.095, 18.712], [6.645, 0.264, 20.13], [7.729, 0.334, 23.783], [4.71, 8.271, 17.12], [3.765, 2.084, 23.394], [6.582, 7.852, 17.965], [2.513, 5.58, 21.803], [4.254, 6.431, 16.522], [1.102, 3.832, 22.287], [2.519, 9.095, 21.804], [9.929, 7.373, 16.72], [5.246, 9.087, 22.012], [10.199, 0.074, 18.338], [3.091, 9.395, 16.503], [2.471, 3.835, 23.76], [9.022, 2.08, 23.404], [-0.014, 5.581, 22.004], [1.057, 0.33, 20.149], [7.725, 7.335, 23.777], [6.356, 3.835, 22.303], [10.167, 3.831, 23.822], [9.418, 8.787, 19.452], [2.518, 2.082, 21.803], [9.351, 1.72, 19.126], [2.471, 7.336, 23.755], [5.097, 3.857, 15.294], [7.459, 8.996, 19.543], [8.059, 7.097, 14.188], [9.02, 5.58, 23.403], [3.155, 1.551, 15.272], [7.724, 3.833, 23.777], [7.774, 9.092, 21.822], [4.598, 4.613, 17.118], [10.172, 0.331, 23.824], [1.384, 7.313, 20.218], [6.36, 0.335, 22.307], [6.234, 1.429, 14.792], [5.245, 2.084, 22.013], [6.355, 7.335, 22.304], [3.517, 2.885, 17.926], [7.233, 3.285, 15.817], [7.852, 6.855, 16.454], [0.931, 0.219, 12.413], [1.411, 1.301, 17.812], [0.015, 1.202, 13.985], [4.504, 2.28, 13.962], [0.93, 3.785, 15.903], [1.216, 8.489, 15.96], [6.486, 7.362, 20.297], [8.72, 1.691, 15.908], [6.817, 8.781, 13.515], [9.442, 7.6, 10.528], [2.087, 6.908, 14.658], [8.131, 10.166, 17.846], [6.179, 8.722, 15.542], [8.317, 10.07, 14.599], [8.644, 4.954, 12.401], [3.482, 0.418, 19.264]]}, "notes_on_the_results": {"known_limit": "Where our DFT code holds a lanthanide's 4f shell in the core, it uses pslibrary's PAW files with an added f projector. That projector was set by agreement with VASP, so a repeat in VASP isn't wholly independent. "}, "run_times": ["melt and quench of 2 cells with the learned potential PET-MAD, 64 runs (162 atoms): 1,912 to 5,877 s each on 4 vCPUs (AMD EPYC, Intel Xeon).", "r²SCAN relaxation in our DFT code, 126 runs (162 atoms): 134 to 1,678 s each on 16 vCPUs (AMD EPYC, Intel Xeon).", "HSE06 single point in our DFT code, 4 runs (162 atoms): 499 to 772 s each on 16 vCPUs (AMD EPYC)."]}